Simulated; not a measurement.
{"formula": "TaC", "space_group": "Fm-3m", "property": "barrier to an atom's migration", "of": {"atom": "C", "mechanism": "vacancy", "path": "the easiest"}, "method": {"name": "r²SCAN in a supercell, on paths from nudged elastic bands in the learned potential PET-MAD", "program": "The DFT code, with UPET 0.3.1 and ASE 3.30 for the paths"}, "notes": ["The barrier is the least energy, above the lowest form of one isolated vacancy, at which the hops that were found join into an endless path. The energy to make the vacancy, its binding to other defects, and zero-point motion are left out.", "The supercell has 54 atoms and repeats every 9.5 Å, with the crystal's lattice held. The vacancy is neutral, since the crystal is a metal.", "The potential's own values and the size corrections come from structures that the learned potential PET-MAD relaxed and DFT didn't. The potential was trained on r²SCAN.", "Each energy has its own size correction, for the strain between the defect and its periodic copies, which the potential finds in a cell of 324 atoms.", "Fixed settings of the search for hops, unless a run says otherwise: BFGS relaxes the defect's forms to 0.015 eV/Å or for 150 steps, whichever comes first. A band starts with 5 to 9 images between its ends, and has springs of 1 eV/Å² and the improved tangent. FIRE moves it to 0.3 eV/Å or for 25 steps, and then, with its top image climbing and looser limits for the others, to 0.04 eV/Å or for 80 steps. A band that passes a resting place is split there. A top image that hasn't settled is then moved on its own, by BFGS. A hop is given up if its ends relax to other places, if over 0.12 eV/Å is left on its top image, or if an atom jumps over 2.2 Å between images. In a larger cell BFGS relaxes each form and saddle to 0.01 eV/Å or for 110 steps, with a saddle kept from moving along its band. Any band still running 120 minutes into the search is stopped, and so is any relaxation at 180 minutes.", "Fixed settings of DFT's correction of a hop: it takes up to 10 quasi-Newton steps, which start from the potential's force constants and move no atom over 0.2 Å. They end once the next is predicted to change the energy by under 0.02 eV, or 0.06 after the last that is allowed, and that change is added. A saddle whose first forces reach 0.15 eV/Å (rms) is also tested by a step off it.", "The values leave out spin–orbit coupling."], "caution": "Some of these results are doubtful; see the notes after them.", "structure": {"cell": {"a": 4.462}, "sites": [["Ta", "4a", 0, 0, 0], ["C", "4b", 0.5, 0.5, 0.5]], "relaxed_in": "r²SCAN", "starting_structure": "a measured one from the Crystallography Open Database"}, "values": {"barrier_eV": 3.73, "path_crosses_the_crystal": "in all three directions", "hops_calculated_in_DFT": [{"between": "two C sites", "length_Å": 3.16, "direction": "along ⟨110⟩", "saddle_above_the_lowest_form_eV": 3.73}], "neighbours_of_the_moving_atom": {"at_the_limiting_saddle": "2 Ta at 1.91 Å, 4 more Ta at 2.57 Å and 4 C at 2.78 Å", "nearest_other_atom_there": "Ta at 3.58 Å", "nearest_Ta_there_had_they_not_moved": "1.58 Å", "nearest_Ta_when_it_is_on_its_lattice_site": "6 at 2.23 Å"}, "size_correction_in_the_barrier_eV": -0.3, "by_the_learned_potential_alone": {"barrier_eV": 3.6, "energies_along_the_limiting_hop_without_size_correction_eV": [0.0, 1.09, 3.28, 3.9, 3.42, 1.19, 0.0], "limiting_hop_bows_by_Å": 0.0}}, "ground_state": {"method": "r²SCAN", "program": "dft", "energy_above_hull_meV_per_atom": 0, "magnetic_order": "none"}, "notes_on_the_results": {"notes": ["On the potential's vacancy and saddle, r²SCAN found forces of 0.22 eV/Å (rms). Relaxing them in r²SCAN moved atoms by up to 0.04 Å. That took 2 steps for the vacancy and 2 steps for the saddle.", "The potential's own barrier is rough, as any over 3 eV is, since a potential learns few cells that are so squeezed.", "In the supercell the potential has 3.90 eV for the saddle that limits its own easiest path, and on the same structures, with no atom moved, a second potential, PET-OMat, has 4.29 eV.", "The search follows a limited number of forms and hops, and can miss a lower path. Of 2 candidate hops, 1 was followed to a saddle."]}, "run_times": {"this_property": ["The learned potential PET-MAD, relaxations and nudged elastic bands for a vacancy's hops (53 atoms, at least 1 path, minima and saddles relaxed again with 323 atoms): 74 s on 16 vCPUs (AMD EPYC).", "The learned potential PET-MAD, finite-difference Hessian to precondition DFT's steps, 2 runs (53 atoms): 42 to 52 s each on 4 vCPUs (AMD EPYC).", "r²SCAN single point, 7 runs (53 atoms, 5×5×5 k-mesh): 16 s to 3.9 min each on 16 vCPUs (Intel Xeon), summing to 6.9 min.", "Together these used 2.3 vCPU-hours."]}}